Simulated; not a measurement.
{"formula": "LaGaSe2", "space_group": "Pm", "property": "Pockels effect", "method": {"name": "r²SCAN perturbation theory for χ⁽²⁾, the Raman tensors and the Born charges, and r²SCAN+rVV10 finite displacements for the vibrations at Γ, in a clamped cell at 0 K and at low optical frequency", "program": "The DFT code, with our own scripts for combining those by Veithen, Gonze and Ghosez's formula", "known_error": "In our tests on three crystals whose gaps in r²SCAN are under 1.5 eV, CdSe's r was 0.9 times the measured one, GaAs's 1.4 times, and CuCl's had the wrong sign."}, "notes": ["r is in Voigt's notation, with x along a, y along b and z normal to both. Symmetry gives the entries that aren't listed, and all change sign in the inverted crystal.", "Each largest value is over all polarisations of the light and directions of the field. The field's sense, which isn't given, is the one that makes r positive, and its parts' signs follow that.", "A field E changes the refractive index n by −n³rE/2.", "The electrons' and the ions' parts are given for the six largest entries only."], "caution": "The crystal's structure or ground state is in some doubt; see the notes after the results.", "values": {"largest_r_pm_per_V": 6.85, "largest_n3r_pm_per_V": 273, "largest_n3r_over_the_permittivity_along_the_field_pm_per_V": 13.1, "of_the_largest_r": {"light_polarised": "at θ = 86° from z and φ = 32° from x", "field": "at θ = 80° from z and φ = −140° from x", "electrons_part_pm_per_V": 1.02, "ions_part_pm_per_V": 5.83, "clamped_permittivity_along_the_field": 21.7, "vibrations_that_give_most": [{"frequency_cm-1": 135, "part_pm_per_V": 2.46, "kinetic_energy": "55% on Ga and 43% on Se"}, {"frequency_cm-1": 161, "part_pm_per_V": 1.11, "kinetic_energy": "55% on Se, 30% on La and 15% on Ga"}, {"frequency_cm-1": 136, "part_pm_per_V": 0.95, "kinetic_energy": "56% on Se, 33% on La and 11% on Ga"}]}, "of_the_largest_n3r": {"light_polarised": "at θ = 87° from z and φ = 44° from x", "field": "at θ = 80° from z and φ = −132° from x", "refractive_index": 3.451, "r_pm_per_V": 6.64, "electrons_part_pm_per_V": 0.96, "ions_part_pm_per_V": 5.68, "vibrations_that_give_most": [{"frequency_cm-1": 135, "part_pm_per_V": 3.11, "kinetic_energy": "55% on Ga and 43% on Se"}, {"frequency_cm-1": 161, "part_pm_per_V": 0.78, "kinetic_energy": "55% on Se, 30% on La and 15% on Ga"}]}, "of_the_largest_n3r_over_the_permittivity": {"light_polarised": "at θ = 87° from z and φ = 35° from x", "field": "at θ = 78° from z and φ = −156° from x", "refractive_index": 3.397, "r_pm_per_V": 6.48, "electrons_part_pm_per_V": 1.06, "ions_part_pm_per_V": 5.42, "clamped_permittivity_along_the_field": 19.5, "vibrations_that_give_most": [{"frequency_cm-1": 135, "part_pm_per_V": 1.59, "kinetic_energy": "55% on Ga and 43% on Se"}, {"frequency_cm-1": 161, "part_pm_per_V": 1.24, "kinetic_energy": "55% on Se, 30% on La and 15% on Ga"}]}, "r_pm_per_V": {"r11": 6.19, "r33": 5.49, "r62": 4.82, "r21": 2.32, "r13": -1.4, "r23": -1.06, "r53": 0.66, "r51": 0.63, "r42": 0.6, "r31": -0.31}, "electrons_parts_pm_per_V": {"r11": 1.12, "r33": 1.51, "r62": 0.55, "r21": 0.45, "r13": -0.51, "r23": -0.68}, "ions_parts_pm_per_V": {"r11": 5.07, "r33": 3.98, "r62": 4.27, "r21": 1.88, "r13": -0.89, "r23": -0.38}, "refractive_indices_for_light_polarised": {"at θ = 41° from z and φ = 0° from x": 3.26, "at θ = 49° from z and φ = 180° from x": 3.3, "along b": 3.676}}, "structure": {"cell": {"a": 4.212, "b": 4.24, "c": 5.866, "beta": 110.11}, "sites": [["La", "1a", 0, 0, 0], ["Ga", "1b", 0.3267, 0.5, 0.4151], ["Se", "1a", 0.7149, 0, 0.4231], ["Se", "1b", 0.4369, 0.5, 0.8574]], "relaxed_in": "r²SCAN+rVV10", "starting_structure": "a calculated one from the Alexandria database"}, "ground_state": {"method": "r²SCAN+rVV10", "program": "dft", "energy_above_hull_meV_per_atom": 28, "magnetic_order": "none"}, "notes_on_the_results": {"notes": ["The electrons' response keeps r²SCAN's own gap, which is about 0.8 eV on its k-mesh, though a mesh can miss the band edges. The cell is clamped, as above its acoustic resonances, so the part that a piezoelectric strain adds is left out.", "The remaining notes are on the crystal's structure and ground state.", "At its size, the gap in r²SCAN+rVV10 is typically 20 to 40% too narrow, by our tests, and can be under half the real one."]}, "run_times": {"this_property": ["r²SCAN DFPT Raman tensors and χ⁽²⁾ with their ground state (4 atoms, 144 k-points, 1,521-point k-mesh for the density and further k-points of its own for the field's response): 7.0 min on 16 vCPUs (Intel Xeon).", "r²SCAN+rVV10 finite-difference Γ-point phonons with their ground state (4 atoms, 216 k-points): 2.0 min on 4 vCPUs (Intel Xeon).", "r²SCAN DFPT permittivity and Born charges with their ground state (4 atoms, 216 k-points, further k-points of its own for the field's response): 49 s on 4 vCPUs (AMD EPYC 9R45).", "Together these used 2.0 vCPU-hours."]}}